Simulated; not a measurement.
{"formula": "C16H20CuN4O6", "space_group": "P-1", "property": "effective masses", "method": {"name": "r²SCAN+rVV10 without spin–orbit coupling or phonons, as the bare bands' conductivity masses, averaged over each edge's carriers at 300 K", "program": "The DFT code and BoltzTraP2 26.3.1", "known_error": "We have no test on magnets or on bands as narrow as its electrons' and holes', whose masses depend strongly on the functional, and whose real carriers often hop as small polarons."}, "notes": ["A carrier's mass is the harmonic mean over directions.", "The distance to the next band is the least at one k-point, among the states within 0.1 eV of the edge.", "A density-of-states mass is that of one band with both spins which would hold as many carriers.", "The moments are held in their order, which a real crystal may have lost at 300 K. Another order, even of nearly the same energy, can halve or double a heavy mass.", "Values are capped at 50 mₑ. A heavier mass is only rough, and the interpolation's noise can make it far too light.", "Coordinates of k are in the reciprocal axes of the conventional cell.", "The remaining notes are on the crystal's structure and ground state.", "r²SCAN binds monovalent Cu in oxides too weakly against divalent Cu and the metal, by about 0.1 eV for each Cu atom in our test against measurement. So it makes Cu₂O unstable against CuO and Cu, though the real one is stable.", "Without a U, the gap in r²SCAN+rVV10 of a compound with moments on an open d shell can be several times too narrow.", "r²SCAN+rVV10 can choose the wrong magnetic order, or give one to a crystal that really has none."], "caution": "Some of these results are doubtful; see the notes after them.", "structure": {"cell": {"a": 4.156, "b": 9.444, "c": 11.215, "alpha": 75.07, "beta": 85.74, "gamma": 79.32}, "sites": [["N", "2i", 0.2695, 0.9249, 0.87], ["N", "2i", 0.4025, 0.087, 0.2915], ["H", "2i", 0.0898, 0.4841, 0.1289], ["H", "2i", 0.1431, 0.2522, 0.4478], ["H", "2i", 0.1964, 0.8251, 0.3697], ["H", "2i", 0.1379, 0.71, 0.899], ["H", "2i", 0.2014, 0.4896, 0.753], ["H", "2i", 0.2431, 0.5739, 0.3382], ["H", "2i", 0.2596, 0.5168, 0.4816], ["H", "2i", 0.3234, 0.4338, 0.9102], ["H", "2i", 0.4547, 0.3062, 0.304], ["H", "2i", 0.4814, 0.8947, 0.2163], ["Cu", "1a", 0, 0, 0], ["C", "2i", 0.0356, 0.2914, 0.8598], ["C", "2i", 0.0821, 0.1415, 0.4697], ["C", "2i", 0.114, 0.902, 0.4267], ["C", "2i", 0.1278, 0.4418, 0.8481], ["C", "2i", 0.1968, 0.0435, 0.3961], ["C", "2i", 0.2816, 0.7887, 0.8454], ["C", "2i", 0.4635, 0.9972, 0.787], ["C", "2i", 0.4829, 0.7796, 0.7453], ["O", "2i", 0.1598, 0.1876, 0.9499], ["O", "2i", 0.1571, 0.7237, 0.2146], ["O", "2i", 0.294, 0.4836, 0.4064]], "relaxed_in": "r²SCAN+rVV10", "starting_structure": "a measured one from the Crystallography Open Database"}, "values": {"electron_mass_mₑ": "over 50", "electron_masses_by_direction_mₑ": {"at 22° from a": "over 50", "at 15° from [011]": "over 50", "at 6° from [1−11]": "over 50"}, "electron_density_of_states_mass_mₑ": 14, "effective_density_of_conduction_states_at_300_K_per_cm3": 1.3e+21, "conduction_bottom_at": "zone-boundary point k = (0, 0.5, 0.5)", "distance_to_the_next_conduction_band_of_its_spin_eV": 1.12, "distance_to_the_conduction_bottom_of_the_other_spin_eV": 1.13, "hole_mass_mₑ": "over 50", "hole_masses_by_direction_mₑ": {"at 9° from a": "over 50", "at 15° from b": "over 50", "at 12° from the normal to the ab plane": "over 50"}, "hole_density_of_states_mass_mₑ": 11, "effective_density_of_valence_states_at_300_K_per_cm3": 8.7e+20, "valence_top_at": "zone-boundary point k = (0.5, 0, 0)", "distance_to_the_next_valence_band_of_its_spin_eV": 0.15, "distance_to_the_valence_top_of_the_other_spin_eV": 0.14}, "ground_state": {"method": "r²SCAN+rVV10", "program": "dft", "energy_above_hull_meV_per_atom": 182, "magnetic_order": "ferromagnetic", "kind_of_order_is_decided_in_this_method": false}, "notes_on_the_results": {"notes": ["Electrons, whose edge lies at the zone-boundary point k = (0, 0.5, 0.5): 220 mₑ at 22° from a, 390 at 15° from [011] and 760 at 6° from [1−11], with a harmonic mean of 350. Their density-of-states mass, that of one band with both spins which would hold as many carriers as all their valleys do, is 13.9 mₑ. At the edge's own wavevector, the next band of its spin lies 1.38 eV higher. Among the states within 0.1 eV of the edge, that vertical distance falls to about 1.12 eV. The other spin's edge lies about 1.13 eV higher.", "Holes, whose edge lies at the zone-boundary point k = (0.5, 0, 0): 55 mₑ at 9° from a, 120 at 15° from b and 360 at 12° from the normal to the ab plane, with a harmonic mean of 100. Their density-of-states mass, that of one band with both spins which would hold as many carriers as all their valleys do, is 10.6 mₑ. At the edge's own wavevector, the next band of its spin lies 0.17 eV lower. Among the states within 0.1 eV of the edge, that vertical distance falls to about 0.15 eV. The other spin's edge lies about 0.14 eV lower.", "HSE06 puts the valence top in the other spin, so the holes' masses may differ from these.", "The gap of these bands, 1.88 eV, is well under HSE06's, 3.51, but HSE06 can overstate the gaps of such compounds, so either may be the nearer.", "The remaining notes are on the crystal's structure and ground state.", "Its volume ends 7% smaller and its cell's a ends 12% shorter than in the measured structure from which it began. The calculation leaves out thermal and zero-point expansion.", "The magnetic order is undecided, since the lowest states are too close to rank with confidence."]}, "run_times": {"this_property": ["r²SCAN+rVV10 single point with band energies, 4 runs (47 atoms, 120 k-points, spin-polarised): from 54 s (bands at 74 k-points) to 2.1 min (bands at 320 k-points) on 16 vCPUs (AMD EPYC), summing to 5.5 min.", "BoltzTraP2, band interpolation and Boltzmann transport (47 atoms, 4 bands, 177 irreducible k-points): 3 s on 4 vCPUs (AMD EPYC).", "Together these used 88 vCPU-minutes."]}}